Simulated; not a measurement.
{"material": "amorphous Hf₆₁La₂₉Al₁₀ oxide", "family": "amorphous high-κ oxides", "design": {"base": "Hf", "second": "Al", "second_percent": 10, "third": "La", "third_percent": 29, "fourth": null, "fourth_percent": 0, "nitrogen": 0}, "nominal_atomic_percent": {"Al": 3.57, "Hf": 21.75, "La": 10.34, "O": 64.35}, "method": "One cell of this glass, which learned potentials quenched from the melt and DFT then relaxed. One cell's values scatter about the glass's. Springs kept the hot anions from pairing. So fast a quench leaves more disorder than a real glass has, and the composition may really crystallise or unmix. VASP then calculated the cells in r²SCAN+rVV10 at one k-point, without spin. A cell counts as relaxed if no force is over 0.15 eV/Å. A learned potential proposes how the ions follow a strain or a field, and directions in which it slides are pinned. That can leave one cell's modulus a fifth too high. The moduli are Voigt's averages, an upper bound. Neighbours are counted within 1.32 times the cation's usual distance to its three nearest anions, and their means are over the cations. The mean bond length averages each kind of bond's median. The formation energy is from the elements' crystals and molecules, whose runs had their own cutoff and k-meshes, with no correction. The electrons' responses are plain r²SCAN's. The spectrum is of independent electrons on a finer mesh, with the empty bands raised by HSE06's shift. Tauc's line is fitted where α is 30,000 to 200,000 per cm, and no gap is given where it ends well below the cells' lowest transitions. The index is at 633 nm, from ε∞ in a finite field, with that spectrum's dispersion.", "check_against_measurements": {"summary": "Against measurements on dense films and bulk glasses of oxides and oxynitrides, this method's mean error, and its root-mean-square error in a change, were: density 1% low and 5% (45 cases); Young's modulus 18% low and 21% (29 cases); index 1% high and 3% (34 cases); dielectric constant κ 3% low and 37% (76 cases); Tauc gap 13% low and 23% (31 cases, and 1 with no value). Over amorphous materials of all sorts, they were 1% high and 2% for 50 bond lengths, and 1% high and 13% for 53 coordination numbers. No formation energy or thermal conductivity was compared.", "properties": {"density": {"bar": "met", "least_change_taken_as_resolved": "12%"}, "Young's modulus": {"bar": "missed, with an error in a change of 21% (23% among films), against a bar of 11% and 64% for predicting no change", "least_change_taken_as_resolved": "26%"}, "refractive index": {"bar": "missed, with an error in a change of 4.1% among films, against a bar of 3.5% and 19% for predicting no change", "least_change_taken_as_resolved": "7%"}, "dielectric constant κ": {"bar": "missed, with an error in a change of 37% (45% among films), against a bar of 15% and 90% for predicting no change", "least_change_taken_as_resolved": "57%"}, "Tauc gap": {"bar": "missed, with an error in a change of 23%, against a bar of 9% and 39% for predicting no change", "least_change_taken_as_resolved": "26%"}, "mean bond length": {"bar": "missed, with an error in a change of 2.7% among films, against a bar of 2% and 22% for predicting no change", "least_change_taken_as_resolved": "4%"}, "mean coordination number": {"bar": "missed, with an error in a change of 13% (15% among films), against a bar of 10% and 69% for predicting no change", "least_change_taken_as_resolved": "17%"}}}, "atoms_in_the_cell": {"Al": 3, "Hf": 22, "La": 11, "O": 65}, "density_g_per_cm3": 7.936, "youngs_modulus_gpa": 129.31, "mean_coordination": 6.389, "mean_bond_length_angstrom": 2.207, "formation_energy_ev_per_atom": -3.724, "static_dielectric_constant": 19.669, "refractive_index": 2.043, "tauc_gap_ev": 5.497, "bulk_modulus_gpa": 114.134, "shear_modulus_gpa": 49.311, "electronic_dielectric_constant": 4.059, "hse06_gap_between_levels_at_gamma_ev": 5.001, "failures": [], "structure_from_the_learned_potential": {"cubic_cell_side_angstrom": 11.153, "positions_angstrom": {"Al": [[10.604, 0.192, 7.912], [3.376, 2.892, 6.697], [3.092, 4.817, 8.564]], "Hf": [[8.26, 2.928, 7.56], [5.334, 10.261, 3.477], [8.472, 0.821, 10.13], [0.314, 6.489, 7.965], [11.031, 6.215, 4.509], [8.977, 0.963, 5.0], [2.267, 0.806, 8.624], [5.676, 4.403, 5.449], [10.329, 9.231, 5.326], [0.554, 9.587, 10.706], [5.591, 0.776, 6.134], [5.755, 8.387, 0.928], [3.343, 8.345, 9.797], [4.963, 5.267, 0.522], [5.692, 5.821, 8.434], [0.461, 3.186, 9.505], [6.826, 8.324, 6.312], [4.83, 7.057, 3.908], [5.574, 2.555, 9.914], [8.89, 4.062, 3.695], [5.565, 10.691, 9.09], [0.079, 3.213, 6.171]], "La": [[6.811, 1.652, 2.067], [9.004, 9.272, 1.959], [3.023, 0.57, 0.758], [10.71, 1.879, 1.508], [2.096, 0.859, 4.578], [8.778, 4.595, 10.703], [2.559, 8.973, 6.502], [2.341, 4.173, 3.18], [1.761, 8.581, 2.824], [8.605, 8.28, 9.498], [1.023, 6.198, 0.324]], "O": [[3.44, 1.082, 6.978], [9.139, 5.95, 4.258], [6.494, 0.994, 10.871], [4.041, 9.523, 8.285], [1.458, 1.688, 10.406], [9.817, 10.801, 6.444], [0.717, 10.568, 1.282], [4.119, 10.628, 5.066], [1.327, 7.947, 9.01], [7.467, 10.256, 9.46], [1.158, 9.896, 4.757], [11.023, 1.504, 5.034], [1.408, 5.183, 9.144], [2.439, 3.107, 8.3], [10.631, 8.106, 3.609], [5.779, 6.507, 5.785], [0.123, 4.159, 0.149], [4.754, 2.58, 5.475], [2.064, 3.058, 5.497], [6.799, 4.448, 7.317], [10.125, 3.803, 8.112], [10.254, 10.458, 9.522], [0.494, 5.242, 6.31], [6.205, 10.139, 6.997], [3.072, 7.639, 4.601], [9.242, 3.246, 5.709], [1.156, 6.244, 2.851], [7.582, 2.904, 9.559], [7.632, 7.986, 0.393], [4.081, 1.115, 9.829], [5.609, 3.323, 0.707], [5.641, 6.521, 2.015], [8.745, 8.292, 6.289], [8.804, 3.981, 1.69], [4.648, 7.12, 10.794], [0.316, 7.706, 6.239], [2.292, 10.353, 10.014], [6.635, 7.551, 8.2], [3.086, 5.068, 1.073], [8.938, 1.941, 3.248], [4.823, 9.658, 10.769], [9.252, 10.373, 3.992], [1.15, 10.557, 7.611], [4.145, 4.501, 7.088], [6.172, 8.567, 4.397], [9.071, 1.204, 8.222], [4.34, 5.083, 4.068], [1.835, 1.966, 2.462], [9.939, 2.266, 10.488], [0.452, 1.742, 7.85], [7.439, 1.694, 6.177], [8.95, 0.324, 0.904], [4.592, 0.678, 2.433], [3.681, 6.616, 8.465], [5.882, 1.387, 8.153], [6.684, 9.94, 1.947], [9.919, 6.389, 9.111], [4.286, 8.72, 2.489], [6.667, 0.388, 4.315], [6.934, 3.873, 4.033], [10.486, 8.144, 0.248], [4.447, 4.379, 9.691], [11.078, 4.149, 3.997], [6.675, 5.498, 10.154], [2.147, 8.283, 0.387]]}}, "structure_relaxed_by_dft": {"cubic_cell_side_angstrom": 11.122, "positions_angstrom": {"Al": [[10.572, 0.193, 7.883], [3.368, 2.889, 6.666], [3.064, 4.812, 8.521]], "Hf": [[8.235, 2.933, 7.544], [5.334, 10.229, 3.478], [8.453, 0.832, 10.1], [0.294, 6.449, 7.953], [10.991, 6.198, 4.508], [8.918, 0.946, 4.992], [2.269, 0.788, 8.59], [5.671, 4.375, 5.429], [10.308, 9.21, 5.315], [0.559, 9.567, 10.684], [5.57, 0.775, 6.128], [5.745, 8.372, 0.915], [3.334, 8.33, 9.764], [4.945, 5.266, 0.517], [5.651, 5.809, 8.395], [0.457, 3.175, 9.476], [6.82, 8.303, 6.316], [4.843, 7.034, 3.903], [5.557, 2.575, 9.889], [8.867, 4.036, 3.695], [5.552, 10.686, 9.084], [0.09, 3.183, 6.135]], "La": [[6.8, 1.656, 2.064], [8.984, 9.252, 1.95], [3.018, 0.59, 0.752], [10.697, 1.908, 1.507], [2.111, 0.846, 4.55], [8.744, 4.6, 10.679], [2.553, 8.906, 6.492], [2.335, 4.188, 3.153], [1.761, 8.554, 2.812], [8.591, 8.27, 9.451], [0.975, 6.187, 0.308]], "O": [[3.433, 1.084, 6.943], [9.087, 5.921, 4.299], [6.459, 0.984, 10.821], [4.016, 9.532, 8.257], [1.453, 1.669, 10.363], [9.777, 10.785, 6.419], [0.746, 10.534, 1.307], [4.108, 10.565, 5.063], [1.305, 7.921, 8.991], [7.46, 10.24, 9.423], [1.144, 9.855, 4.744], [11.007, 1.483, 5.002], [1.397, 5.164, 9.128], [2.42, 3.105, 8.251], [10.575, 8.074, 3.611], [5.77, 6.487, 5.781], [0.164, 4.118, 0.182], [4.736, 2.572, 5.453], [2.067, 3.046, 5.46], [6.778, 4.438, 7.298], [10.105, 3.803, 8.077], [10.233, 10.439, 9.493], [0.511, 5.217, 6.296], [6.193, 10.115, 6.984], [3.075, 7.593, 4.593], [9.217, 3.205, 5.688], [1.122, 6.237, 2.832], [7.566, 2.883, 9.539], [7.609, 7.939, 0.37], [4.067, 1.13, 9.788], [5.578, 3.317, 0.714], [5.639, 6.514, 2.004], [8.743, 8.28, 6.37], [8.782, 3.954, 1.689], [4.664, 7.099, 10.722], [0.301, 7.669, 6.233], [2.292, 10.317, 9.988], [6.599, 7.542, 8.201], [3.067, 5.088, 1.063], [8.931, 1.929, 3.238], [4.804, 9.641, 10.738], [9.191, 10.319, 3.992], [1.132, 10.511, 7.581], [4.134, 4.496, 7.057], [6.192, 8.541, 4.391], [9.051, 1.209, 8.184], [4.35, 5.06, 4.044], [1.851, 1.986, 2.428], [9.913, 2.281, 10.446], [0.454, 1.729, 7.825], [7.397, 1.713, 6.161], [8.933, 0.326, 0.895], [4.57, 0.677, 2.451], [3.634, 6.614, 8.404], [5.86, 1.413, 8.125], [6.672, 9.911, 1.935], [9.903, 6.345, 9.161], [4.282, 8.698, 2.488], [6.666, 0.394, 4.307], [6.912, 3.814, 4.004], [10.455, 8.136, 0.264], [4.4, 4.378, 9.661], [11.041, 4.134, 3.989], [6.634, 5.432, 10.114], [2.15, 8.256, 0.385]]}}, "run_times": ["melt and quench on the learned potential PET-MAD-S 1.6 (with VASP's single points, to correct its pressure), 6 runs (98 to 101 atoms): 5,748 to 10,222 s each on 4 vCPUs (AMD EPYC).", "r²SCAN+rVV10 relaxation in VASP, 6 runs (98 to 101 atoms): 624 to 1,621 s each on 16 vCPUs (AMD EPYC, Intel Xeon).", "r²SCAN response to a field in VASP, 4 runs (101 atoms): 3,114 to 3,673 s each on 16 vCPUs (AMD EPYC).", "r²SCAN+rVV10 force constants in VASP, 4 runs (101 atoms): 984 to 1,281 s each on 16 vCPUs (AMD EPYC).", "r²SCAN+rVV10 elastic constants in VASP, 6 runs (98 to 101 atoms): 1,661 to 3,575 s each on 16 vCPUs (AMD EPYC).", "HSE06 levels in VASP, 4 runs (101 atoms): 334 to 694 s each on 16 vCPUs (AMD EPYC).", "r²SCAN optical spectrum in VASP, 4 runs (101 atoms): 943 to 1,307 s each on 16 vCPUs (AMD EPYC)."]}